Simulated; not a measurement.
{"formula": "SrMnGe2", "space_group": "P2_1/m", "property": "magnetic moments under pressure", "method": {"name": "r²SCAN, from cells of slightly less and more volume with the shape and atoms relaxed, at 0 K", "program": "dft", "known_error": "In our tests of r²SCAN on three strongly magnetic metals, the net moment's fall with pressure was within 12% of the measured one in two of them, but three times too small in YFe₂, and in 29 crystals whose d ln m/d ln V was 1 or more, another meta-GGA found no magnetic order in half, and typically differed by a factor of two in the rest."}, "notes": ["The remaining notes are on the crystal's structure and ground state.", "r²SCAN can give a metal moments that are too large, or that the real one lacks, and can choose the wrong order."], "caution": "The crystal's structure or ground state is in some doubt; see the notes after the results.", "values": {"log_moment_slope_with_log_volume": 0.52, "hydrostatic_bulk_modulus_GPa": 54.4}, "structure": {"cell": {"a": 4.72, "b": 4.258, "c": 9.118, "beta": 102.98}, "sites": [["Sr", "2e", 0.0903, 0.25, 0.2031], ["Mn", "2e", 0.3477, 0.25, 0.6324], ["Ge", "2e", 0.4614, 0.25, 0.9193], ["Ge", "2e", 0.7897, 0.25, 0.5127]], "relaxed_in": "r²SCAN", "starting_structure": "a calculated one from the Alexandria database"}, "ground_state": {"method": "r²SCAN", "program": "dft", "energy_above_hull_meV_per_atom": 84, "magnetic_order": "antiferromagnetic"}, "notes_on_the_results": {"notes": ["With 2% less and more volume (steps of 0.02 in ln V), and the shape and atoms relaxed, in the same magnetic order, the pressure changes by +1.14 and −1.04 GPa, which is a bulk modulus of 54.4 GPa. Each 1% of volume changes a by 0.35%, b by 0.36% and c by 0.31%, and the angles too.", "The integral of the spin density's size, which is 1.11 μB per atom, changes by −1.06% when squeezed and by +1.01% when stretched, so d ln m/d ln V is 0.52.", "The remaining notes are on the crystal's structure and ground state.", "The crystal's relaxation began in space group Cmcm with 8 atoms in the primitive cell, and didn't keep that symmetry.", "Against the structure on which the magnetic orders were first compared, the lowest one's relaxation strains the crystal by up to 3.1% and shifts atoms by up to 0.16 Å."]}, "run_times": {"this_property": ["r²SCAN relaxation in a fixed cell, 7 runs (16 atoms, 252 k-points, spin-polarised): from 40 s (3 steps) to 2.5 min (4 steps) on 16 vCPUs, summing to 11 min."]}}